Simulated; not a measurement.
{"formula": "Sc2Ni12Si7", "space_group": "P-3", "property": "electric field gradients and quadrupole couplings", "method": {"name": "r²SCAN", "program": "our DFT code", "known_error": "In our tests on 74 crystals, 83 quadrupole couplings of various elements lay typically 10% from the measured ones, and within 25% four times in five, though small ones can be far off."}, "notes": ["The gradients are for atoms at rest. Vzz is the tensor's principal value of largest size. A coupling is the size of eQVzz/h, for the isotope's tabulated quadrupole moment Q (Stone, IAEA, INDC(NDS)-0833, 2021). A site's number counts its element's sites in the structure's order."], "caution": "Some of these results are doubtful; see the notes after them.", "values": {"sites": {"Sc": {"Vzz_1e21_V_per_m2": -1.82, "asymmetry": 0.0, "Vzz_axis": "along c", "isotope": "45Sc", "quadrupole_coupling_size_MHz": 9.67, "highest_NQR_line_MHz": 2.07}, "Ni1": {"Vzz_1e21_V_per_m2": -1.6, "asymmetry": 0.7, "isotope": "61Ni", "quadrupole_coupling_size_MHz": 6.28, "highest_NQR_line_MHz": 3.39}, "Ni2": {"Vzz_1e21_V_per_m2": -1.72, "asymmetry": 0.71, "isotope": "61Ni", "quadrupole_coupling_size_MHz": 6.75, "highest_NQR_line_MHz": 3.65}, "Si1": {"Vzz_1e21_V_per_m2": 6.41, "asymmetry": 0.0}, "Si2": {"Vzz_1e21_V_per_m2": -0.92, "asymmetry": 0.84}}}, "structure": {"cell": {"a": 9.22, "c": 3.476}, "sites": [["Sc", "2d", "1/3", "2/3", 0.2524], ["Ni", "6g", 0.0573, 0.4376, 0.7483], ["Ni", "6g", 0.1134, 0.2612, 0.2476], ["Si", "1a", 0, 0, 0], ["Si", "6g", 0.1193, 0.7093, 0.7501]], "relaxed_in": "r²SCAN", "starting_structure": "a calculated one from the Alexandria database"}, "ground_state": {"method": "r²SCAN", "program": "our DFT code", "energy_above_hull_meV_per_atom": 12, "magnetic_order": "none"}, "notes_on_the_results": {"notes": ["The gradient at Ni1 and Ni2 is less sure than the known error says. In our repeats of gradients over 0.3 × 10²¹ V/m² that passed our other checks, our DFT code's and VASP's sizes differed by over a quarter at 17 of 48 sites of Ni and 12 of 44 of Ir, against 4% of all others.", "At Ni1, Ni2, Si1 and Si2, a coarser mesh of k-points may change the gradient by up to a quarter, or by 0.04 × 10²¹ V/m² where it is small.", "Where the asymmetry is near 1, Vzz's sign and axis say little."]}, "run_times": {"this_property": ["Our DFT code, r²SCAN single point with electric field gradients, 2 runs (21 atoms): 20 s (375 k-points) and 29 s (768 k-points) on 16 vCPUs (Intel Xeon)."]}}